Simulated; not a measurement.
{"material": "amorphous SiO₂/largely crystalline HfO₂ with an oxide layer of 50% Li and 50% Ta", "family": "dipole layers between amorphous silica and largely crystalline hafnia", "design": {"dopant": "Li", "codopant": "Ta", "share": 50}, "added_cations_1e14_per_cm2": {"Li": 3.63, "Ta": 3.63}, "method": "Learned potentials made this structure. NEP89 quenched the two films, and PET-MAD relaxed them, and then, with every mass set to 25 u, melted the middle of the stack at 5000 K, held it at 3200 K for 4.5 ps, cooled it to 1400 K in 9 ps and then to 100 K, and relaxed it. r²SCAN at 500 eV (PAW, Γ point, dipole correction) then relaxed it for up to 12 steps, towards 0.12 eV/Å. Atoms tagged 0 stayed where the potentials put them, and those tagged 2 moved as one body. The undoped stacks' and crystalline oxides' values were calculated beforehand in the DFT code, with the same PAW files. A threshold shift is the vacuum step of a blank, which is the same stack with a layer of HfO₂, less this stack's.", "check_against_measurements": "This method missed its check: for six elements, differences between mean shifts were 0.32 V off, where 0.25 was allowed and predicting no change gives 0.44. That supports a large change's direction, and not its size. The other quantities are unchecked. No measured shift was compared for Li.", "limits": "There is no silicon channel, gate metal or fixed charge, and the layer was put at the interface by hand. The potentials have no explicit long-range electrostatics. PET-MAD's energies favour large dipoles more than r²SCAN's do, so it probably exaggerates differences between layers. The slab's free faces can set its gap. The melt's height is fixed by an assumed volume for each oxide, which the added thickness mostly repeats.", "note": "This is one small glass. Its step scatters from glass to glass by 0.6 to 1.2 V, depending on the layer, so only the mean of many is a prediction. A state's shares are as the DFT code divides it among the atoms, and another division would give other shares.", "zero_of_the_shifts": "The blank only adds HfO₂ to HfO₂, which should shift nothing, yet its vacuum step lies 0.26 ± 0.05 V from that of the stack with no layer, for an unknown cause. So the zero of these shifts is unsure by about that much, and those from the blank were mostly more negative than the measured ones.", "threshold_shift_of_all_cells_V": {"mean": -0.584, "standard_error": 0.069, "cells": 128, "mean_from_the_stack_with_no_layer": -0.319}, "r2SCAN": {"vacuum_step_hafnia_less_silica_eV": -1.925, "slab_gap_eV": 3.578, "highest_filled_state_shares": {"O": 0.94, "Si": 0.04, "Hf": 0.0, "Li": 0.0, "Ta": 0.02}, "lowest_empty_state_shares": {"O": 0.4, "Si": 0.0, "Hf": 0.57, "Li": 0.0, "Ta": 0.03}, "threshold_shift_V": 0.53, "largest_force_left_eV_per_angstrom": 0.079, "dopants": {"Li": {"effective_coordination_number": 3.36, "oxygen_bond_angstrom": 1.898, "share_of_its_oxygens_on_Si": 0.25, "share_of_its_oxygens_on_Hf": 0.42}, "Ta": {"effective_coordination_number": 5.05, "oxygen_bond_angstrom": 1.941, "share_of_its_oxygens_on_Si": 0.2, "share_of_its_oxygens_on_Hf": 0.65}}, "Si_O_Si_bridges": 45, "oxygens_on_one_Si": 7, "O_O_bonds": 0}, "structure_from_the_learned_potentials": {"cell_angstrom": [10.5, 10.5, 28.0], "elements": "O O Si O Si O O O O O Si Si O O O O O O O Si O O Si O O O O O Si O O O O Si O Si O Si O O Si O O O Si O O O Si O Si Si Si Si Si O O O O O O O O O Si Si Si Si O Si O Si O O O Hf O O O O O O O Hf Hf O O O O O Hf Hf O O O O O O Hf Hf O O Hf O Hf O O Hf Hf O Hf Hf O O Hf O Hf O O Hf O O O O O O Hf O Hf O O Hf O O O Hf O Hf Hf O O Hf Hf O O Li O O O Li O O O Ta Ta O Li Li Ta Ta O O O O", "tags": "11101100100001111100010011001010101110101001101101000000001100000111111121221212111222211121221111211111122112211222122221212222112211121122211211111111111111111111", "positions_angstrom": [[2.788, 3.589, 11.629], [10.432, 4.275, 9.49], [2.394, 0.249, 9.25], [2.556, 7.418, 8.536], [2.023, 2.172, 11.615], [7.619, 0.155, 12.568], [2.048, 0.667, 7.708], [3.734, 3.728, 5.775], [1.228, 9.694, 9.544], [0.396, 8.59, 7.491], [4.088, 7.032, 8.185], [5.14, 9.681, 6.656], [4.251, 5.845, 7.098], [2.433, 1.22, 12.83], [2.588, 9.191, 15.044], [8.622, 4.308, 11.624], [0.674, 7.413, 10.183], [0.622, 7.411, 12.91], [7.866, 5.01, 7.386], [4.957, 4.532, 6.459], [5.914, 10.472, 7.858], [8.232, 0.009, 9.108], [1.022, 4.642, 8.349], [4.654, 8.32, 7.395], [6.597, 1.422, 10.505], [6.53, 8.808, 10.028], [7.579, 8.41, 7.687], [7.849, 2.363, 8.125], [9.989, 3.596, 10.973], [9.134, 9.117, 5.614], [0.472, 2.474, 11.672], [1.551, 3.405, 7.437], [6.925, 4.22, 9.764], [1.189, 8.236, 8.839], [4.771, 7.857, 11.544], [1.526, 7.518, 11.583], [7.033, 6.429, 11.185], [7.139, 3.821, 8.205], [2.569, 6.248, 11.65], [9.204, 5.132, 5.243], [5.879, 3.289, 13.851], [6.347, 9.361, 5.581], [3.873, 10.435, 5.983], [2.402, 4.952, 9.297], [5.945, 7.387, 10.502], [7.524, 7.031, 5.5], [4.65, 5.116, 11.13], [2.394, 1.553, 10.154], [2.306, 0.413, 6.125], [3.736, 9.877, 9.74], [7.704, 5.474, 5.837], [7.001, 9.549, 8.681], [0.225, 5.644, 5.63], [2.143, 3.384, 5.895], [7.676, 8.526, 6.061], [5.615, 3.677, 7.676], [6.231, 4.824, 5.431], [2.024, 1.841, 5.392], [5.181, 6.696, 9.28], [9.106, 2.263, 10.368], [0.423, 7.21, 5.174], [0.58, 5.734, 7.224], [1.295, 9.807, 5.459], [1.266, 4.502, 5.066], [0.193, 8.676, 5.899], [3.088, 4.916, 10.774], [7.147, 4.797, 11.239], [7.973, 1.546, 9.558], [0.556, 1.26, 15.835], [6.242, 0.811, 11.971], [4.937, 10.344, 11.992], [3.963, 9.298, 11.266], [8.964, 7.113, 21.099], [3.261, 2.038, 15.442], [7.214, 9.865, 22.873], [5.467, 8.576, 22.493], [7.234, 3.476, 18.438], [1.968, 4.593, 20.91], [4.81, 7.521, 16.981], [3.718, 2.183, 22.932], [1.986, 3.154, 17.222], [6.836, 3.175, 15.124], [7.086, 8.913, 18.829], [8.97, 3.334, 22.498], [0.216, 0.749, 21.399], [5.472, 4.584, 20.913], [0.22, 2.183, 22.926], [0.1, 10.213, 13.832], [0.289, 0.333, 19.284], [9.36, 8.595, 16.925], [8.965, 8.577, 22.492], [1.922, 9.351, 18.905], [3.711, 9.867, 22.867], [7.215, 7.425, 22.92], [3.786, 8.816, 19.255], [1.253, 4.128, 14.729], [2.408, 0.527, 17.873], [9.373, 3.108, 16.964], [7.216, 5.994, 21.393], [0.316, 1.711, 17.763], [8.75, 0.885, 17.982], [0.314, 4.831, 12.141], [5.455, 7.815, 18.829], [0.426, 5.748, 19.015], [1.958, 0.539, 14.62], [3.713, 7.427, 22.919], [3.716, 4.622, 22.865], [3.109, 7.454, 16.0], [2.11, 4.511, 18.765], [0.211, 9.868, 22.864], [3.714, 5.996, 21.393], [5.413, 4.403, 18.775], [6.644, 6.033, 19.177], [7.22, 2.181, 22.934], [3.716, 0.749, 21.405], [0.218, 4.624, 22.861], [4.578, 5.926, 13.091], [5.47, 9.835, 20.915], [1.966, 7.115, 21.095], [5.47, 3.331, 22.5], [1.969, 1.863, 21.111], [0.315, 3.235, 19.118], [5.466, 7.109, 21.103], [0.059, 8.298, 19.085], [1.963, 9.839, 20.909], [8.968, 4.588, 20.91], [1.969, 3.335, 22.495], [5.469, 1.86, 21.118], [3.847, 1.889, 17.44], [7.995, 0.532, 15.444], [8.966, 1.863, 21.114], [7.217, 0.746, 21.406], [1.861, 7.953, 17.469], [9.098, 5.54, 14.24], [5.835, 6.829, 14.083], [1.965, 8.579, 22.489], [0.616, 6.909, 15.53], [7.456, 2.01, 16.778], [0.215, 5.998, 21.388], [7.22, 4.621, 22.868], [8.96, 9.838, 20.913], [9.146, 4.344, 18.581], [8.948, 9.535, 18.71], [0.216, 7.428, 22.915], [2.5, 5.522, 16.912], [8.389, 3.99, 13.533], [3.82, 5.75, 19.273], [2.487, 8.846, 11.801], [5.752, 1.937, 13.023], [10.319, 2.973, 15.258], [9.265, 2.395, 13.8], [3.069, 6.017, 14.505], [4.456, 4.047, 14.137], [10.458, 7.15, 17.35], [8.95, 0.635, 13.876], [9.056, 5.867, 17.324], [7.495, 6.506, 14.784], [0.659, 8.51, 14.429], [0.339, 5.642, 13.799], [2.978, 4.142, 15.61], [3.811, 3.03, 19.165], [4.57, 3.93, 16.9], [6.459, 4.415, 12.736], [5.714, 1.301, 17.401]]}, "structure_after_r2SCAN": {"cell_angstrom": [10.5, 10.5, 28.0], "elements": "O O Si O Si O O O O O Si Si O O O O O O O Si O O Si O O O O O Si O O O O Si O Si O Si O O Si O O O Si O O O Si O Si Si Si Si Si O O O O O O O O O Si Si Si Si O Si O Si O O O Hf O O O O O O O Hf Hf O O O O O Hf Hf O O O O O O Hf Hf O O Hf O Hf O O Hf Hf O Hf Hf O O Hf O Hf O O Hf O O O O O O Hf O Hf O O Hf O O O Hf O Hf Hf O O Hf Hf O O Li O O O Li O O O Ta Ta O Li Li Ta Ta O O O O", "tags": "11101100100001111100010011001010101110101001101101000000001100000111111121221212111222211121221111211111122112211222122221212222112211121122211211111111111111111111", "positions_angstrom": [[2.728, 3.614, 11.61], [10.406, 4.279, 9.471], [2.343, 0.275, 9.254], [2.556, 7.418, 8.536], [1.928, 2.218, 11.609], [7.496, 0.242, 12.631], [2.048, 0.667, 7.708], [3.734, 3.728, 5.775], [1.205, 9.692, 9.548], [0.396, 8.59, 7.491], [4.088, 7.032, 8.185], [5.14, 9.681, 6.656], [4.251, 5.845, 7.098], [2.338, 1.251, 12.816], [2.357, 9.372, 15.003], [8.518, 4.31, 11.606], [0.633, 7.409, 10.145], [0.509, 7.528, 12.83], [7.866, 5.01, 7.386], [4.957, 4.532, 6.459], [5.914, 10.472, 7.858], [8.225, 0.013, 9.123], [1.022, 4.642, 8.349], [4.654, 8.32, 7.395], [6.565, 1.446, 10.492], [6.51, 8.844, 10.037], [7.579, 8.41, 7.687], [7.849, 2.363, 8.125], [9.914, 3.651, 10.966], [9.134, 9.117, 5.614], [0.396, 2.58, 11.75], [1.551, 3.405, 7.437], [6.869, 4.256, 9.742], [1.189, 8.236, 8.839], [4.723, 7.897, 11.522], [1.469, 7.558, 11.542], [6.994, 6.472, 11.184], [7.139, 3.821, 8.205], [2.495, 6.28, 11.645], [9.204, 5.132, 5.243], [5.68, 3.396, 13.767], [6.347, 9.361, 5.581], [3.873, 10.435, 5.983], [2.38, 4.973, 9.29], [5.917, 7.43, 10.497], [7.524, 7.031, 5.5], [4.587, 5.173, 11.117], [2.259, 1.578, 10.154], [2.306, 0.413, 6.125], [3.702, 9.933, 9.734], [7.704, 5.474, 5.837], [7.001, 9.549, 8.681], [0.225, 5.644, 5.63], [2.143, 3.384, 5.895], [7.676, 8.526, 6.061], [5.615, 3.677, 7.676], [6.231, 4.824, 5.431], [2.024, 1.841, 5.392], [5.187, 6.719, 9.275], [9.086, 2.28, 10.363], [0.423, 7.21, 5.174], [0.58, 5.734, 7.224], [1.295, 9.807, 5.459], [1.266, 4.502, 5.066], [0.193, 8.676, 5.899], [3.031, 4.946, 10.775], [7.062, 4.838, 11.215], [7.958, 1.549, 9.563], [0.25, 1.473, 15.754], [6.153, 0.883, 11.96], [4.876, 10.381, 11.991], [3.913, 9.342, 11.251], [8.645, 7.428, 20.97], [3.012, 2.253, 15.387], [6.896, 10.18, 22.744], [5.148, 8.891, 22.364], [6.939, 3.756, 18.362], [1.65, 4.908, 20.781], [4.538, 7.758, 16.9], [3.4, 2.498, 22.803], [1.719, 3.378, 17.14], [6.598, 3.331, 15.069], [6.799, 9.188, 18.73], [8.652, 3.649, 22.368], [-0.103, 1.064, 21.27], [5.154, 4.899, 20.784], [-0.099, 2.498, 22.797], [-0.062, 10.355, 13.805], [0.007, 0.591, 19.16], [9.1, 8.883, 16.803], [8.646, 8.892, 22.363], [1.619, 9.584, 18.8], [3.393, 10.182, 22.738], [6.897, 7.74, 22.791], [3.466, 9.048, 19.187], [1.047, 4.303, 14.643], [2.15, 0.747, 17.775], [9.084, 3.375, 16.861], [6.897, 6.308, 21.264], [0.022, 1.994, 17.67], [8.452, 1.191, 17.98], [0.186, 4.958, 12.052], [5.158, 8.1, 18.734], [0.112, 6.027, 18.857], [1.72, 0.701, 14.598], [3.395, 7.742, 22.79], [3.397, 4.937, 22.736], [2.837, 7.628, 15.943], [1.812, 4.771, 18.645], [-0.107, 10.183, 22.735], [3.396, 6.311, 21.264], [5.119, 4.69, 18.663], [6.345, 6.327, 19.066], [6.902, 2.496, 22.805], [3.398, 1.064, 21.276], [-0.101, 4.938, 22.732], [4.494, 6.071, 13.058], [5.151, 10.15, 20.786], [1.648, 7.43, 20.966], [5.152, 3.646, 22.371], [1.65, 2.178, 20.982], [0.008, 3.525, 19.018], [5.147, 7.424, 20.974], [-0.261, 8.548, 18.988], [1.645, 10.154, 20.78], [8.65, 4.903, 20.781], [1.65, 3.65, 22.366], [5.151, 2.175, 20.989], [3.566, 2.117, 17.379], [7.755, 0.733, 15.477], [8.648, 2.178, 20.984], [6.899, 1.061, 21.277], [1.571, 8.165, 17.392], [8.919, 5.643, 14.157], [5.761, 6.902, 14.078], [1.646, 8.894, 22.36], [0.391, 7.103, 15.436], [7.166, 2.235, 16.738], [-0.103, 6.313, 21.259], [6.902, 4.936, 22.739], [8.642, 10.153, 20.784], [8.841, 4.631, 18.444], [8.654, 9.805, 18.59], [-0.102, 7.742, 22.786], [2.244, 5.727, 16.812], [8.173, 4.106, 13.508], [3.517, 6.033, 19.156], [2.446, 8.868, 11.78], [5.594, 2.038, 12.948], [10.068, 3.204, 15.172], [9.043, 2.531, 13.749], [2.95, 6.184, 14.453], [4.26, 4.158, 14.036], [10.166, 7.412, 17.232], [8.784, 0.78, 13.947], [8.732, 6.147, 17.165], [7.374, 6.575, 14.889], [0.5, 8.664, 14.291], [0.147, 5.779, 13.701], [2.78, 4.337, 15.506], [3.515, 3.311, 19.067], [4.323, 4.163, 16.804], [6.35, 4.494, 12.704], [5.43, 1.534, 17.384]]}, "run_times": ["melt and quench of 2 cells with the learned potential PET-MAD, 64 runs (164 atoms): 1,994 to 6,087 s each on 4 vCPUs (AMD EPYC, Intel Xeon).", "r²SCAN relaxation, 128 runs (164 atoms): 133 to 857 s each on 16 vCPUs (AMD EPYC, Intel Xeon).", "HSE06 single point, 4 runs (164 atoms): 592 to 781 s each on 16 vCPUs (AMD EPYC, Intel Xeon)."]}